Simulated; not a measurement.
{"formula": "Rb2KCrF6", "space_group": "I4/m", "property": "effective masses", "method": {"name": "r²SCAN+U without spin–orbit coupling or phonons, as the bare bands' conductivity masses, averaged over each edge's carriers at 300 K", "program": "The DFT code and BoltzTraP2 26.3.1"}, "notes": ["A carrier's mass is the harmonic mean over directions.", "The distance to the next band is the least at one k-point, among the states within 0.1 eV of the edge.", "A density-of-states mass is that of one band with both spins which would hold as many carriers.", "The moments are held in their order, which a real crystal may have lost at 300 K. Another order, even of nearly the same energy, can halve or double a heavy mass.", "Values are capped at 50 mₑ. A heavier mass is only rough, and the interpolation's noise can make it far too light.", "These masses can depend strongly on the U, and with the same U two codes differed by a quarter in one of our tests. Real carriers in such a crystal may hop as small polarons, which are left out.", "Coordinates of k are in the reciprocal axes of the conventional cell.", "The remaining notes are on the crystal's structure and ground state.", "In our tests on five chlorides and bromides, the gap in r²SCAN with a U was up to 1.5 eV too narrow. We have tested no fluoride, whose gap may be several eV too narrow.", "r²SCAN+U can choose the wrong magnetic order, or give one to a crystal that really has none."], "caution": "Some of these results are doubtful; see the notes after them.", "structure": {"cell": {"a": 13.723, "c": 8.883}, "sites": [["Rb", "4d", 0, 0.5, 0.25], ["Rb", "16i", 0.1062, 0.2124, 0.2255], ["K", "2a", 0, 0, 0], ["K", "8h", 0.237, 0.4129, 0], ["Cr", "2b", 0, 0, 0.5], ["Cr", "8h", 0.0951, 0.6962, 0], ["F", "4e", 0, 0, 0.2846], ["F", "8h", 0.0386, 0.3463, 0], ["F", "8h", 0.0522, 0.8284, 0], ["F", "8h", 0.1375, 0.5648, 0], ["F", "8h", 0.228, 0.7413, 0], ["F", "8h", 0.3743, 0.5624, 0], ["F", "16i", 0.0958, 0.6991, 0.2169]], "relaxed_in": "r²SCAN+U (U = 1 eV on Cr)", "starting_structure": "a calculated one from the Materials Project"}, "values": {"electron_mass_mₑ": 8.4, "electron_masses_by_direction_mₑ": {"in the ab plane": 18, "along c": 4.0}, "electron_density_of_states_mass_mₑ": 4.1, "effective_density_of_conduction_states_at_300_K_per_cm3": 2.1e+20, "conduction_bottom_at": "zone-boundary point k = (1, 0, 0)", "distance_to_the_next_conduction_band_of_its_spin_eV": 0.0, "distance_to_the_conduction_bottom_of_the_other_spin_eV": 0.86, "hole_mass_mₑ": "over 50", "hole_masses_by_direction_mₑ": {"in the ab plane": "over 50", "along c": "over 50"}, "hole_density_of_states_mass_mₑ": 21, "effective_density_of_valence_states_at_300_K_per_cm3": 2.4e+21, "valence_top_at": "zone-boundary point k = (0.5, 0, 0.5)", "distance_to_the_next_valence_band_of_its_spin_eV": 0.0, "distance_to_the_valence_top_of_the_other_spin_eV": 2.34}, "ground_state": {"method": "r²SCAN+U", "program": "dft", "energy_above_hull_meV_per_atom": 0, "magnetic_order": "ferromagnetic", "kind_of_order_is_decided_in_this_method": false}, "notes_on_the_results": {"notes": ["The valence band comes within 0.02 eV of its top at the zone-boundary point k = (1, 0, 0) too.", "Holes, whose edge lies at the zone-boundary point k = (0.5, 0, 0.5): 1700 mₑ in the ab plane and 3800 along c, with a harmonic mean of 2100. Their band comes within 0.02 eV of that edge at the zone-boundary point k = (1, 0, 0), where the gap counts as direct. Their density-of-states mass, that of one band with both spins which would hold as many carriers as all their valleys do, is 20.9 mₑ. Two bands of one spin meet at the edge, to within 5 meV. The other spin's edge lies about 2.34 eV lower.", "The remaining notes are on the crystal's structure and ground state.", "The magnetic order is undecided, since the lowest states are too close to rank with confidence.", "The gap depends on the order: in r²SCAN+U and on the same k-points, another state, with opposed spins and no net moment, has a gap that is 0.07 eV wider."], "on_the_method": {"known_error": "We have no test on magnets or on bands as narrow as its electrons' and holes', whose masses depend strongly on the functional and the U, and whose real carriers often hop as small polarons."}}, "run_times": {"this_property": ["r²SCAN+U single point with band energies, 7 runs (50 atoms, 48 k-points, spin-polarised): from 25 s (bands at 1 k-point) to 5.1 min (bands at 160 k-points) on 16 vCPUs, summing to 19 min.", "BoltzTraP2, band interpolation and Boltzmann transport (50 atoms, 25 bands, 77 irreducible k-points): 6 s on 4 vCPUs (AMD EPYC).", "Together these used 5.2 vCPU-hours."]}}